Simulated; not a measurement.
{"material": "amorphous La₀.₆Ta₀.₄O₁.₃₈N₀.₃₅ on GaN", "family": "amorphous insulators on GaN and silicon carbide", "design": {"channel": "GaN", "host": "La", "guest": "Ta", "share": 0.4, "nitrogen": 0.2}, "what": "one periodic stack of amorphous La₀.₆Ta₀.₄O₁.₃₈N₀.₃₅ and GaN(0001), with two interfaces", "formula": "Ga120La22Ta15H18N135O57", "method": "Quenched from the melt with the learned potential PET-MAD, and partly relaxed in r²SCAN with the channel's inner planes held. The barriers use this stack's line-up, HSE06 edges for the channel, and dielectric-dependent PBE0 edges for the vibrating glass. The channel is two mirrored halves, whose backs are capped with hydrogen and face each other across a gap.", "check_against_measurements": {"summary": "Barriers for holes were compared with 18 photoemission values from three groups, mostly of simple oxides on GaN. A change of insulator within one group's values was 0.63 eV off, against 1.03 eV for predicting no change, but among the metal oxides alone it was hardly better than predicting no change. Barriers for electrons failed the same check (1.6 eV off, no better than no change), and oxynitrides, the interface's own dipole and the other properties are unchecked.", "properties": {"barrier for holes": {"bar": "missed, with an error in a change of 0.63 eV, where 0.5 was allowed and predicting no change gives 1.03", "least_change_taken_as_resolved": "0.65 eV"}}, "failed": {"barrier for electrons": "an error in a change of 1.63 eV, against a bar of 0.50 and 1.60 for predicting no change"}}, "known_limit": "Against 12 measured cases on GaN and SiC, ten of this method's conduction edges were within about 0.8 eV, as often high as low. MgO's was about 3 eV too low, and that of an oxide of Al and Ti 1.5 eV too high. So a change in the barrier for electrons between insulators was no better than predicting none.", "caveats": ["By our own rule, a cell is partly crystallised if its cations' strongest Bragg peak is over half a perfect crystal's. Glassy ones have 0.15 to 0.4 of it, and some lie between.", "The hybrid's gaps of these glasses can miss those of real films by about 2 eV either way. Silica's is 9.9 eV against a measured 8.9 (Afanas'ev and Stesmans, 2000), and MgO's barriers on GaN are 2.3 eV for holes and 0.1 for electrons, against a measured 1.2 and 2.8 (Supardan and colleagues, 2019)."], "against_photoemission": "This very pair wasn't compared. In the check's La₂O₃ on GaN, the barrier for holes is 0.97 eV below one group's measured value. Nitrogen moves the valence edge, and this design may miss by another amount.", "quench_ps": 13.8, "partly_crystallised": false, "strongest_bragg_peak_of_the_cations": 0.202, "barriers_ev": {"electrons": 1.234, "holes": 0.112}, "r2scan_gap_at_one_k_point_ev": 1.897, "largest_force_left_ev_angstrom": 0.148, "structure_from_learned_potential": {"lattice_angstrom": [[9.567, 5.524, 0.0], [-9.567, 5.524, 0.0], [0.0, 0.0, 47.233]], "sites_fractional": [["Ga", 0.004, 0.5076, 0.596], ["Ga", 0.1678, 0.836, 0.5956], ["Ga", 0.0041, 0.005, 0.5951], ["Ga", 0.1736, 0.349, 0.5965], ["Ga", 0.3414, 0.6742, 0.5921], ["Ga", 0.3351, 0.1695, 0.5849], ["Ga", 0.4984, 0.4987, 0.5937], ["Ga", 0.6638, 0.8351, 0.5878], ["Ga", 0.5036, 0.0078, 0.5928], ["Ga", 0.6689, 0.3326, 0.5956], ["Ga", 0.8306, 0.6644, 0.5958], ["Ga", 0.8384, 0.1733, 0.5959], ["N", 0.1723, 0.6732, 0.5808], ["N", 0.3332, 0.001, 0.5796], ["N", 0.169, 0.1751, 0.5807], ["N", 0.3382, 0.5053, 0.579], ["N", 0.5044, 0.8448, 0.5778], ["N", 0.5049, 0.336, 0.5798], ["N", 0.6654, 0.6674, 0.5808], ["N", 0.8358, 0.0031, 0.5815], ["N", 0.6716, 0.171, 0.5801], ["N", 0.8325, 0.5005, 0.5813], ["N", 0.9988, 0.8337, 0.5818], ["N", 0.0038, 0.3385, 0.5813], ["Ga", 0.1666, 0.6668, 0.5394], ["Ga", 0.3329, 0.9974, 0.5379], ["Ga", 0.1646, 0.1683, 0.5385], ["Ga", 0.3333, 0.4999, 0.5386], ["Ga", 0.4994, 0.8344, 0.5373], ["Ga", 0.5034, 0.3358, 0.538], ["Ga", 0.667, 0.6656, 0.5386], ["Ga", 0.835, 0.0024, 0.539], ["Ga", 0.668, 0.1678, 0.5392], ["Ga", 0.8338, 0.4998, 0.5398], ["Ga", 0.9997, 0.8328, 0.54], ["Ga", 0.0007, 0.3346, 0.54], ["N", 0.0, 0.5, 0.5255], ["N", 0.1667, 0.8333, 0.5255], ["N", 0.0, 0.0, 0.5255], ["N", 0.1667, 0.3333, 0.5255], ["N", 0.3333, 0.6667, 0.5255], ["N", 0.3333, 0.1667, 0.5255], ["N", 0.5, 0.5, 0.5255], ["N", 0.6667, 0.8333, 0.5255], ["N", 0.5, 0.0, 0.5255], ["N", 0.6667, 0.3333, 0.5255], ["N", 0.8333, 0.6667, 0.5255], ["N", 0.8333, 0.1667, 0.5255], ["Ga", 0.0, 0.5, 0.4841], ["Ga", 0.1667, 0.8333, 0.4841], ["Ga", 0.0, 0.0, 0.4841], ["Ga", 0.1667, 0.3333, 0.4841], ["Ga", 0.3333, 0.6667, 0.4841], ["Ga", 0.3333, 0.1667, 0.4841], ["Ga", 0.5, 0.5, 0.4841], ["Ga", 0.6667, 0.8333, 0.4841], ["Ga", 0.5, 0.0, 0.4841], ["Ga", 0.6667, 0.3333, 0.4841], ["Ga", 0.8333, 0.6667, 0.4841], ["Ga", 0.8333, 0.1667, 0.4841], ["N", 0.1667, 0.6667, 0.4705], ["N", 0.3333, 1.0, 0.4705], ["N", 0.1667, 0.1667, 0.4705], ["N", 0.3333, 0.5, 0.4705], ["N", 0.5, 0.8333, 0.4705], ["N", 0.5, 0.3333, 0.4705], ["N", 0.6667, 0.6667, 0.4705], ["N", 0.8333, 1.0, 0.4705], ["N", 0.6667, 0.1667, 0.4705], ["N", 0.8333, 0.5, 0.4705], ["N", 0.0, 0.8333, 0.4705], ["N", 1.0, 0.3333, 0.4705], ["Ga", 0.1667, 0.6667, 0.4291], ["Ga", 0.3333, 1.0, 0.4291], ["Ga", 0.1667, 0.1667, 0.4291], ["Ga", 0.3333, 0.5, 0.4291], ["Ga", 0.5, 0.8333, 0.4291], ["Ga", 0.5, 0.3333, 0.4291], ["Ga", 0.6667, 0.6667, 0.4291], ["Ga", 0.8333, 1.0, 0.4291], ["Ga", 0.6667, 0.1667, 0.4291], ["Ga", 0.8333, 0.5, 0.4291], ["Ga", 0.0, 0.8333, 0.4291], ["Ga", 1.0, 0.3333, 0.4291], ["N", 0.0, 0.5, 0.4155], ["N", 0.1667, 0.8333, 0.4155], ["N", 0.0, 0.0, 0.4155], ["N", 0.1667, 0.3333, 0.4155], ["N", 0.3333, 0.6667, 0.4155], ["N", 0.3333, 0.1667, 0.4155], ["N", 0.5, 0.5, 0.4155], ["N", 0.6667, 0.8333, 0.4155], ["N", 0.5, 0.0, 0.4155], ["N", 0.6667, 0.3333, 0.4155], ["N", 0.8333, 0.6667, 0.4155], ["N", 0.8333, 0.1667, 0.4155], ["Ga", 0.0, 0.5, 0.3741], ["Ga", 0.1667, 0.8333, 0.3741], ["Ga", 0.0, 0.0, 0.3741], ["Ga", 0.1667, 0.3333, 0.3741], ["Ga", 0.3333, 0.6667, 0.3741], ["Ga", 0.3333, 0.1667, 0.3741], ["Ga", 0.5, 0.5, 0.3741], ["Ga", 0.6667, 0.8333, 0.3741], ["Ga", 0.5, 0.0, 0.3741], ["Ga", 0.6667, 0.3333, 0.3741], ["Ga", 0.8333, 0.6667, 0.3741], ["Ga", 0.8333, 0.1667, 0.3741], ["N", 0.1667, 0.6667, 0.3605], ["N", 0.3333, 1.0, 0.3605], ["N", 0.1667, 0.1667, 0.3605], ["N", 0.3333, 0.5, 0.3605], ["N", 0.5, 0.8333, 0.3605], ["N", 0.5, 0.3333, 0.3605], ["N", 0.6667, 0.6667, 0.3605], ["N", 0.8333, 1.0, 0.3605], ["N", 0.6667, 0.1667, 0.3605], ["N", 0.8333, 0.5, 0.3605], ["N", 0.0, 0.8333, 0.3605], ["N", 1.0, 0.3333, 0.3605], ["H", 0.3333, 1.0, 0.3389], ["H", 0.1667, 0.1667, 0.3389], ["H", 0.3333, 0.5, 0.3389], ["H", 0.5, 0.8333, 0.3389], ["H", 0.6667, 0.6667, 0.3389], ["H", 0.6667, 0.1667, 0.3389], ["H", 0.8333, 0.5, 0.3389], ["H", 0.0, 0.8333, 0.3389], ["H", 1.0, 0.3333, 0.3389], ["Ga", 0.9958, 0.4929, 0.9998], ["Ga", 0.1628, 0.8276, 0.0013], ["Ga", 0.9899, 0.9929, 0.0027], ["Ga", 0.1585, 0.323, 0.0031], ["Ga", 0.328, 0.6617, 0.0031], ["Ga", 0.3246, 0.1552, 0.9996], ["Ga", 0.4907, 0.4885, 0.9991], ["Ga", 0.6589, 0.8213, 0.9995], ["Ga", 0.4966, 0.9946, 0.0005], ["Ga", 0.6578, 0.3316, 0.9987], ["Ga", 0.8338, 0.6584, 0.9986], ["Ga", 0.8259, 0.1612, 0.9997], ["N", 0.1606, 0.661, 0.0141], ["N", 0.3293, 0.993, 0.0138], ["N", 0.1602, 0.1571, 0.0144], ["N", 0.3284, 0.4934, 0.014], ["N", 0.4963, 0.8273, 0.0141], ["N", 0.4886, 0.3239, 0.0131], ["N", 0.6626, 0.6539, 0.0121], ["N", 0.823, 0.9924, 0.0134], ["N", 0.6615, 0.1656, 0.0131], ["N", 0.829, 0.4924, 0.0131], ["N", 0.9946, 0.8274, 0.0138], ["N", 0.9932, 0.3271, 0.0139], ["Ga", 0.1655, 0.6659, 0.0555], ["Ga", 0.3333, 0.9995, 0.0552], ["Ga", 0.1667, 0.1654, 0.0557], ["Ga", 0.3338, 0.4993, 0.0555], ["Ga", 0.5004, 0.8334, 0.0553], ["Ga", 0.4989, 0.3322, 0.0547], ["Ga", 0.6665, 0.6647, 0.0543], ["Ga", 0.8315, 0.9993, 0.0551], ["Ga", 0.6663, 0.1673, 0.0546], ["Ga", 0.8326, 0.4989, 0.0546], ["Ga", 0.999, 0.832, 0.0553], ["Ga", 0.9985, 0.3328, 0.0553], ["N", 0.0, 0.5, 0.0685], ["N", 0.1667, 0.8333, 0.0685], ["N", 0.0, 0.0, 0.0685], ["N", 0.1667, 0.3333, 0.0685], ["N", 0.3333, 0.6667, 0.0685], ["N", 0.3333, 0.1667, 0.0685], ["N", 0.5, 0.5, 0.0685], ["N", 0.6667, 0.8333, 0.0685], ["N", 0.5, 0.0, 0.0685], ["N", 0.6667, 0.3333, 0.0685], ["N", 0.8333, 0.6667, 0.0685], ["N", 0.8333, 0.1667, 0.0685], ["Ga", 0.0, 0.5, 0.11], ["Ga", 0.1667, 0.8333, 0.11], ["Ga", 0.0, 0.0, 0.11], ["Ga", 0.1667, 0.3333, 0.11], ["Ga", 0.3333, 0.6667, 0.11], ["Ga", 0.3333, 0.1667, 0.11], ["Ga", 0.5, 0.5, 0.11], ["Ga", 0.6667, 0.8333, 0.11], ["Ga", 0.5, 0.0, 0.11], ["Ga", 0.6667, 0.3333, 0.11], ["Ga", 0.8333, 0.6667, 0.11], ["Ga", 0.8333, 0.1667, 0.11], ["N", 0.1667, 0.6667, 0.1235], ["N", 0.3333, 1.0, 0.1235], ["N", 0.1667, 0.1667, 0.1235], ["N", 0.3333, 0.5, 0.1235], ["N", 0.5, 0.8333, 0.1235], ["N", 0.5, 0.3333, 0.1235], ["N", 0.6667, 0.6667, 0.1235], ["N", 0.8333, 1.0, 0.1235], ["N", 0.6667, 0.1667, 0.1235], ["N", 0.8333, 0.5, 0.1235], ["N", 0.0, 0.8333, 0.1235], ["N", 1.0, 0.3333, 0.1235], ["Ga", 0.1667, 0.6667, 0.165], ["Ga", 0.3333, 1.0, 0.165], ["Ga", 0.1667, 0.1667, 0.165], ["Ga", 0.3333, 0.5, 0.165], ["Ga", 0.5, 0.8333, 0.165], ["Ga", 0.5, 0.3333, 0.165], ["Ga", 0.6667, 0.6667, 0.165], ["Ga", 0.8333, 1.0, 0.165], ["Ga", 0.6667, 0.1667, 0.165], ["Ga", 0.8333, 0.5, 0.165], ["Ga", 0.0, 0.8333, 0.165], ["Ga", 1.0, 0.3333, 0.165], ["N", 0.0, 0.5, 0.1785], ["N", 0.1667, 0.8333, 0.1785], ["N", 0.0, 0.0, 0.1785], ["N", 0.1667, 0.3333, 0.1785], ["N", 0.3333, 0.6667, 0.1785], ["N", 0.3333, 0.1667, 0.1785], ["N", 0.5, 0.5, 0.1785], ["N", 0.6667, 0.8333, 0.1785], ["N", 0.5, 0.0, 0.1785], ["N", 0.6667, 0.3333, 0.1785], ["N", 0.8333, 0.6667, 0.1785], ["N", 0.8333, 0.1667, 0.1785], ["Ga", 0.0, 0.5, 0.2199], ["Ga", 0.1667, 0.8333, 0.2199], ["Ga", 0.0, 0.0, 0.2199], ["Ga", 0.1667, 0.3333, 0.2199], ["Ga", 0.3333, 0.6667, 0.2199], ["Ga", 0.3333, 0.1667, 0.2199], ["Ga", 0.5, 0.5, 0.2199], ["Ga", 0.6667, 0.8333, 0.2199], ["Ga", 0.5, 0.0, 0.2199], ["Ga", 0.6667, 0.3333, 0.2199], ["Ga", 0.8333, 0.6667, 0.2199], ["Ga", 0.8333, 0.1667, 0.2199], ["N", 0.1667, 0.6667, 0.2335], ["N", 0.3333, 1.0, 0.2335], ["N", 0.1667, 0.1667, 0.2335], ["N", 0.3333, 0.5, 0.2335], ["N", 0.5, 0.8333, 0.2335], ["N", 0.5, 0.3333, 0.2335], ["N", 0.6667, 0.6667, 0.2335], ["N", 0.8333, 1.0, 0.2335], ["N", 0.6667, 0.1667, 0.2335], ["N", 0.8333, 0.5, 0.2335], ["N", 0.0, 0.8333, 0.2335], ["N", 1.0, 0.3333, 0.2335], ["H", 0.3333, 1.0, 0.2551], ["H", 0.1667, 0.1667, 0.2551], ["H", 0.3333, 0.5, 0.2551], ["H", 0.5, 0.8333, 0.2551], ["H", 0.6667, 0.6667, 0.2551], ["H", 0.6667, 0.1667, 0.2551], ["H", 0.8333, 0.5, 0.2551], ["H", 0.0, 0.8333, 0.2551], ["H", 1.0, 0.3333, 0.2551], ["O", 0.1481, 0.8263, 0.9614], ["Ta", 0.6475, 0.8451, 0.6985], ["O", 0.6369, 0.784, 0.9615], ["O", 0.1825, 0.8586, 0.8562], ["O", 0.447, 0.4589, 0.9584], ["O", 0.8192, 0.2189, 0.9009], ["O", 0.0139, 0.5135, 0.9604], ["Ta", 0.9272, 0.692, 0.7357], ["La", 0.6342, 0.8014, 0.8587], ["O", 0.4249, 0.2993, 0.6908], ["Ta", 0.2997, 0.8651, 0.8862], ["Ta", 0.0362, 0.4887, 0.7559], ["La", 0.9718, 0.1707, 0.927], ["O", 0.9836, 0.9899, 0.9618], ["O", 0.3942, 0.0335, 0.9069], ["N", 0.8208, 0.466, 0.8429], ["O", 0.4793, 0.9805, 0.7531], ["O", 0.7448, 0.9744, 0.7312], ["O", 0.9957, 0.3611, 0.8589], ["O", 0.0349, 0.0268, 0.633], ["O", 0.7428, 0.2788, 0.6857], ["La", 0.3379, 0.4648, 0.7164], ["O", 0.2744, 0.098, 0.7953], ["Ta", 0.6342, 0.4667, 0.76], ["O", 0.3167, 0.6421, 0.9629], ["O", 0.6934, 0.6279, 0.8767], ["N", 0.0128, 0.466, 0.7953], ["Ta", 0.1168, 0.969, 0.9421], ["La", 0.9411, 0.2459, 0.8151], ["O", 0.6386, 0.3134, 0.8879], ["La", 0.9835, 0.8332, 0.6605], ["N", 0.1977, 0.7238, 0.9121], ["Ta", 0.6692, 0.1483, 0.6545], ["O", 0.8528, 0.8698, 0.8396], ["N", 0.604, 0.9718, 0.6801], ["O", 0.4986, 0.0226, 0.6317], ["N", 0.9982, 0.0952, 0.7854], ["La", 0.4971, 0.8274, 0.9315], ["Ta", 0.841, 0.3798, 0.8787], ["La", 0.8358, 0.8487, 0.7908], ["La", 0.263, 0.4791, 0.8713], ["N", 0.4222, 0.7132, 0.6286], ["N", 0.5415, 0.6415, 0.6814], ["O", 0.8257, 0.1663, 0.9607], ["N", 0.2353, 0.5605, 0.7479], ["O", 0.4218, 0.5874, 0.9135], ["O", 0.2264, 0.2229, 0.7444], ["O", 0.301, 0.8662, 0.7104], ["Ta", 0.2956, 0.4833, 0.9444], ["O", 0.9035, 0.649, 0.6978], ["O", 0.2138, 0.3507, 0.8074], ["La", 0.6555, 0.4774, 0.6669], ["O", 0.2884, 0.1146, 0.9605], ["O", 0.1548, 0.0992, 0.913], ["O", 0.6424, 0.3041, 0.6346], ["La", 0.703, 0.6734, 0.9287], ["O", 0.1628, 0.3897, 0.9142], ["La", 0.9919, 0.0762, 0.7206], ["Ta", 0.0185, 0.6463, 0.9353], ["O", 0.467, 0.4792, 0.7584], ["O", 0.7389, 0.6608, 0.745], ["O", 0.4573, 0.5775, 0.8401], ["O", 0.4668, 0.9918, 0.8215], ["Ta", 0.8669, 0.5309, 0.8039], ["N", 0.8487, 0.5042, 0.7564], ["O", 0.9994, 0.8803, 0.7459], ["Ta", 0.3899, 0.5632, 0.6511], ["O", 0.8635, 0.6567, 0.9595], ["N", 0.6611, 0.4881, 0.7992], ["O", 0.1562, 0.3162, 0.9639], ["N", 0.2079, 0.3887, 0.6354], ["O", 0.4276, 0.8117, 0.8754], ["La", 0.5688, 0.4255, 0.85], ["O", 0.0154, 0.5344, 0.6337], ["O", 0.4871, 0.4654, 0.6327], ["N", 0.61, 0.8309, 0.8017], ["La", 0.3405, 0.829, 0.6613], ["N", 0.9665, 0.7239, 0.8085], ["Ta", 0.1903, 0.2004, 0.7841], ["O", 0.698, 0.8615, 0.9061], ["La", 0.7091, 0.1719, 0.7332], ["O", 0.1537, 0.0278, 0.692], ["O", 0.2631, 0.5808, 0.6785], ["O", 0.1076, 0.7003, 0.7466], ["La", 0.3447, 0.1106, 0.7225], ["O", 0.8322, 0.8924, 0.6876], ["La", 0.2224, 0.8775, 0.8075], ["Ta", 0.3304, 0.772, 0.741], ["O", 0.5059, 0.9901, 0.962], ["O", 0.4771, 0.7519, 0.7265], ["La", 0.2374, 0.2044, 0.6564], ["O", 0.726, 0.1371, 0.7861], ["N", 0.8279, 0.1801, 0.6356], ["O", 0.1306, 0.2738, 0.6914], ["O", 0.5668, 0.2848, 0.7445], ["La", 0.4026, 0.253, 0.9168], ["La", 0.6539, 0.1884, 0.9356], ["La", 0.4046, 0.5957, 0.7932], ["O", 0.9966, 0.8151, 0.9161], ["La", 0.9302, 0.7363, 0.8636], ["O", 0.9563, 0.3128, 0.7378], ["La", 0.025, 0.3923, 0.6651], ["Ta", 0.5555, 0.9633, 0.7917], ["N", 0.9123, 0.5356, 0.9028], ["O", 0.1841, 0.8609, 0.6341], ["O", 0.3657, 0.3403, 0.8774], ["O", 0.6315, 0.3423, 0.9602], ["O", 0.8033, 0.6523, 0.6342], ["O", 0.3449, 0.7787, 0.7837]]}, "structure_after_r2scan": {"lattice_angstrom": [[9.567, 5.524, 0.0], [-9.567, 5.524, 0.0], [0.0, 0.0, 47.233]], "sites_fractional": [["Ga", 0.0048, 0.5087, 0.5964], ["Ga", 0.1692, 0.8369, 0.596], ["Ga", 0.005, 0.0059, 0.5953], ["Ga", 0.1759, 0.352, 0.5969], ["Ga", 0.3448, 0.6765, 0.5927], ["Ga", 0.3357, 0.1701, 0.5851], ["Ga", 0.5003, 0.4994, 0.5936], ["Ga", 0.6614, 0.834, 0.5898], ["Ga", 0.5056, 0.0098, 0.5929], ["Ga", 0.6708, 0.3342, 0.5956], ["Ga", 0.8323, 0.6668, 0.5962], ["Ga", 0.8399, 0.1739, 0.5966], ["N", 0.1742, 0.6739, 0.5811], ["N", 0.3346, 0.0021, 0.5797], ["N", 0.1703, 0.1767, 0.5807], ["N", 0.3409, 0.5076, 0.579], ["N", 0.5055, 0.847, 0.5777], ["N", 0.5058, 0.3364, 0.5798], ["N", 0.6666, 0.6688, 0.5809], ["N", 0.8348, 0.0022, 0.582], ["N", 0.6738, 0.1728, 0.5801], ["N", 0.834, 0.5027, 0.5814], ["N", 0.0009, 0.8352, 0.5817], ["N", 0.005, 0.3399, 0.5815], ["Ga", 0.1669, 0.6669, 0.5398], ["Ga", 0.333, 0.9973, 0.5382], ["Ga", 0.1647, 0.1686, 0.5388], ["Ga", 0.3334, 0.5002, 0.5388], ["Ga", 0.4999, 0.8346, 0.5375], ["Ga", 0.5036, 0.3359, 0.5382], ["Ga", 0.6672, 0.6664, 0.5391], ["Ga", 0.8341, 0.0018, 0.5396], ["Ga", 0.6684, 0.168, 0.5394], ["Ga", 0.834, 0.5003, 0.5401], ["Ga", 0.9999, 0.8328, 0.5402], ["Ga", 0.0008, 0.3348, 0.5403], ["N", 0.0, 0.5, 0.5255], ["N", 0.1667, 0.8333, 0.5255], ["N", 0.0, 0.0, 0.5255], ["N", 0.1667, 0.3333, 0.5255], ["N", 0.3333, 0.6667, 0.5255], ["N", 0.3333, 0.1667, 0.5255], ["N", 0.5, 0.5, 0.5255], ["N", 0.6667, 0.8333, 0.5255], ["N", 0.5, 0.0, 0.5255], ["N", 0.6667, 0.3333, 0.5255], ["N", 0.8333, 0.6667, 0.5255], ["N", 0.8333, 0.1667, 0.5255], ["Ga", 0.0, 0.5, 0.4841], ["Ga", 0.1667, 0.8333, 0.4841], ["Ga", 0.0, 0.0, 0.4841], ["Ga", 0.1667, 0.3333, 0.4841], ["Ga", 0.3333, 0.6667, 0.4841], ["Ga", 0.3333, 0.1667, 0.4841], ["Ga", 0.5, 0.5, 0.4841], ["Ga", 0.6667, 0.8333, 0.4841], ["Ga", 0.5, 0.0, 0.4841], ["Ga", 0.6667, 0.3333, 0.4841], ["Ga", 0.8333, 0.6667, 0.4841], ["Ga", 0.8333, 0.1667, 0.4841], ["N", 0.1667, 0.6667, 0.4705], ["N", 0.3333, 1.0, 0.4705], ["N", 0.1667, 0.1667, 0.4705], ["N", 0.3333, 0.5, 0.4705], ["N", 0.5, 0.8333, 0.4705], ["N", 0.5, 0.3333, 0.4705], ["N", 0.6667, 0.6667, 0.4705], ["N", 0.8333, 1.0, 0.4705], ["N", 0.6667, 0.1667, 0.4705], ["N", 0.8333, 0.5, 0.4705], ["N", 0.0, 0.8333, 0.4705], ["N", 1.0, 0.3333, 0.4705], ["Ga", 0.1667, 0.6667, 0.4291], ["Ga", 0.3333, 1.0, 0.4291], ["Ga", 0.1667, 0.1667, 0.4291], ["Ga", 0.3333, 0.5, 0.4291], ["Ga", 0.5, 0.8333, 0.4291], ["Ga", 0.5, 0.3333, 0.4291], ["Ga", 0.6667, 0.6667, 0.4291], ["Ga", 0.8333, 1.0, 0.4291], ["Ga", 0.6667, 0.1667, 0.4291], ["Ga", 0.8333, 0.5, 0.4291], ["Ga", 0.0, 0.8333, 0.4291], ["Ga", 1.0, 0.3333, 0.4291], ["N", 0.0, 0.5, 0.4155], ["N", 0.1667, 0.8333, 0.4155], ["N", 0.0, 0.0, 0.4155], ["N", 0.1667, 0.3333, 0.4155], ["N", 0.3333, 0.6667, 0.4155], ["N", 0.3333, 0.1667, 0.4155], ["N", 0.5, 0.5, 0.4155], ["N", 0.6667, 0.8333, 0.4155], ["N", 0.5, 0.0, 0.4155], ["N", 0.6667, 0.3333, 0.4155], ["N", 0.8333, 0.6667, 0.4155], ["N", 0.8333, 0.1667, 0.4155], ["Ga", 0.0, 0.5, 0.3741], ["Ga", 0.1667, 0.8333, 0.3741], ["Ga", 0.0, 0.0, 0.3741], ["Ga", 0.1667, 0.3333, 0.3741], ["Ga", 0.3333, 0.6667, 0.3741], ["Ga", 0.3333, 0.1667, 0.3741], ["Ga", 0.5, 0.5, 0.3741], ["Ga", 0.6667, 0.8333, 0.3741], ["Ga", 0.5, 0.0, 0.3741], ["Ga", 0.6667, 0.3333, 0.3741], ["Ga", 0.8333, 0.6667, 0.3741], ["Ga", 0.8333, 0.1667, 0.3741], ["N", 0.1667, 0.6667, 0.3605], ["N", 0.3333, 1.0, 0.3605], ["N", 0.1667, 0.1667, 0.3605], ["N", 0.3333, 0.5, 0.3605], ["N", 0.5, 0.8333, 0.3605], ["N", 0.5, 0.3333, 0.3605], ["N", 0.6667, 0.6667, 0.3605], ["N", 0.8333, 1.0, 0.3605], ["N", 0.6667, 0.1667, 0.3605], ["N", 0.8333, 0.5, 0.3605], ["N", 0.0, 0.8333, 0.3605], ["N", 1.0, 0.3333, 0.3605], ["H", 0.3333, 1.0, 0.3389], ["H", 0.1667, 0.1667, 0.3389], ["H", 0.3333, 0.5, 0.3389], ["H", 0.5, 0.8333, 0.3389], ["H", 0.6667, 0.6667, 0.3389], ["H", 0.6667, 0.1667, 0.3389], ["H", 0.8333, 0.5, 0.3389], ["H", 0.0, 0.8333, 0.3389], ["H", 1.0, 0.3333, 0.3389], ["Ga", 0.9993, 0.4963, 0.9993], ["Ga", 0.1655, 0.8306, 0.0016], ["Ga", 0.9934, 0.9958, 0.0024], ["Ga", 0.1616, 0.3263, 0.0024], ["Ga", 0.3307, 0.6638, 0.0026], ["Ga", 0.3287, 0.1589, 0.9997], ["Ga", 0.4939, 0.4906, 0.999], ["Ga", 0.6616, 0.8233, 0.9995], ["Ga", 0.5, 0.9972, 0.0002], ["Ga", 0.6608, 0.3329, 0.9987], ["Ga", 0.8365, 0.6602, 0.9983], ["Ga", 0.8296, 0.1641, 0.9994], ["N", 0.1639, 0.6637, 0.0141], ["N", 0.3327, 0.9961, 0.014], ["N", 0.1633, 0.1603, 0.0143], ["N", 0.3316, 0.496, 0.0141], ["N", 0.4987, 0.8292, 0.0141], ["N", 0.4923, 0.3265, 0.0134], ["N", 0.6655, 0.6558, 0.0123], ["N", 0.8263, 0.9947, 0.0133], ["N", 0.665, 0.1674, 0.0133], ["N", 0.8322, 0.4943, 0.013], ["N", 0.9969, 0.83, 0.0139], ["N", 0.9966, 0.3303, 0.0138], ["Ga", 0.1658, 0.666, 0.0553], ["Ga", 0.3338, 0.9999, 0.055], ["Ga", 0.1669, 0.1658, 0.0554], ["Ga", 0.3339, 0.4996, 0.0553], ["Ga", 0.5004, 0.8335, 0.0551], ["Ga", 0.4992, 0.3326, 0.0546], ["Ga", 0.6668, 0.6647, 0.0541], ["Ga", 0.8317, 0.9995, 0.0549], ["Ga", 0.6667, 0.1675, 0.0544], ["Ga", 0.833, 0.4991, 0.0543], ["Ga", 0.999, 0.8322, 0.0551], ["Ga", 0.9989, 0.3332, 0.055], ["N", 0.0, 0.5, 0.0685], ["N", 0.1667, 0.8333, 0.0685], ["N", 0.0, 0.0, 0.0685], ["N", 0.1667, 0.3333, 0.0685], ["N", 0.3333, 0.6667, 0.0685], ["N", 0.3333, 0.1667, 0.0685], ["N", 0.5, 0.5, 0.0685], ["N", 0.6667, 0.8333, 0.0685], ["N", 0.5, 0.0, 0.0685], ["N", 0.6667, 0.3333, 0.0685], ["N", 0.8333, 0.6667, 0.0685], ["N", 0.8333, 0.1667, 0.0685], ["Ga", 0.0, 0.5, 0.11], ["Ga", 0.1667, 0.8333, 0.11], ["Ga", 0.0, 0.0, 0.11], ["Ga", 0.1667, 0.3333, 0.11], ["Ga", 0.3333, 0.6667, 0.11], ["Ga", 0.3333, 0.1667, 0.11], ["Ga", 0.5, 0.5, 0.11], ["Ga", 0.6667, 0.8333, 0.11], ["Ga", 0.5, 0.0, 0.11], ["Ga", 0.6667, 0.3333, 0.11], ["Ga", 0.8333, 0.6667, 0.11], ["Ga", 0.8333, 0.1667, 0.11], ["N", 0.1667, 0.6667, 0.1235], ["N", 0.3333, 1.0, 0.1235], ["N", 0.1667, 0.1667, 0.1235], ["N", 0.3333, 0.5, 0.1235], ["N", 0.5, 0.8333, 0.1235], ["N", 0.5, 0.3333, 0.1235], ["N", 0.6667, 0.6667, 0.1235], ["N", 0.8333, 1.0, 0.1235], ["N", 0.6667, 0.1667, 0.1235], ["N", 0.8333, 0.5, 0.1235], ["N", 0.0, 0.8333, 0.1235], ["N", 1.0, 0.3333, 0.1235], ["Ga", 0.1667, 0.6667, 0.165], ["Ga", 0.3333, 1.0, 0.165], ["Ga", 0.1667, 0.1667, 0.165], ["Ga", 0.3333, 0.5, 0.165], ["Ga", 0.5, 0.8333, 0.165], ["Ga", 0.5, 0.3333, 0.165], ["Ga", 0.6667, 0.6667, 0.165], ["Ga", 0.8333, 1.0, 0.165], ["Ga", 0.6667, 0.1667, 0.165], ["Ga", 0.8333, 0.5, 0.165], ["Ga", 0.0, 0.8333, 0.165], ["Ga", 1.0, 0.3333, 0.165], ["N", 0.0, 0.5, 0.1785], ["N", 0.1667, 0.8333, 0.1785], ["N", 0.0, 0.0, 0.1785], ["N", 0.1667, 0.3333, 0.1785], ["N", 0.3333, 0.6667, 0.1785], ["N", 0.3333, 0.1667, 0.1785], ["N", 0.5, 0.5, 0.1785], ["N", 0.6667, 0.8333, 0.1785], ["N", 0.5, 0.0, 0.1785], ["N", 0.6667, 0.3333, 0.1785], ["N", 0.8333, 0.6667, 0.1785], ["N", 0.8333, 0.1667, 0.1785], ["Ga", 0.0, 0.5, 0.2199], ["Ga", 0.1667, 0.8333, 0.2199], ["Ga", 0.0, 0.0, 0.2199], ["Ga", 0.1667, 0.3333, 0.2199], ["Ga", 0.3333, 0.6667, 0.2199], ["Ga", 0.3333, 0.1667, 0.2199], ["Ga", 0.5, 0.5, 0.2199], ["Ga", 0.6667, 0.8333, 0.2199], ["Ga", 0.5, 0.0, 0.2199], ["Ga", 0.6667, 0.3333, 0.2199], ["Ga", 0.8333, 0.6667, 0.2199], ["Ga", 0.8333, 0.1667, 0.2199], ["N", 0.1667, 0.6667, 0.2335], ["N", 0.3333, 1.0, 0.2335], ["N", 0.1667, 0.1667, 0.2335], ["N", 0.3333, 0.5, 0.2335], ["N", 0.5, 0.8333, 0.2335], ["N", 0.5, 0.3333, 0.2335], ["N", 0.6667, 0.6667, 0.2335], ["N", 0.8333, 1.0, 0.2335], ["N", 0.6667, 0.1667, 0.2335], ["N", 0.8333, 0.5, 0.2335], ["N", 0.0, 0.8333, 0.2335], ["N", 1.0, 0.3333, 0.2335], ["H", 0.3333, 1.0, 0.2551], ["H", 0.1667, 0.1667, 0.2551], ["H", 0.3333, 0.5, 0.2551], ["H", 0.5, 0.8333, 0.2551], ["H", 0.6667, 0.6667, 0.2551], ["H", 0.6667, 0.1667, 0.2551], ["H", 0.8333, 0.5, 0.2551], ["H", 0.0, 0.8333, 0.2551], ["H", 1.0, 0.3333, 0.2551], ["O", 0.1534, 0.8344, 0.9622], ["Ta", 0.6546, 0.8544, 0.6989], ["O", 0.6398, 0.7843, 0.9619], ["O", 0.1942, 0.8638, 0.8555], ["O", 0.4482, 0.4559, 0.9591], ["O", 0.8311, 0.228, 0.9009], ["O", 0.024, 0.5235, 0.9604], ["Ta", 0.9406, 0.7087, 0.7367], ["La", 0.6455, 0.8118, 0.8586], ["O", 0.4318, 0.3066, 0.6902], ["Ta", 0.3142, 0.8779, 0.8856], ["Ta", 0.0421, 0.4981, 0.7558], ["La", 0.9794, 0.1758, 0.9262], ["O", 0.9916, 0.9973, 0.9618], ["O", 0.4149, 0.0483, 0.9058], ["N", 0.8362, 0.4777, 0.8433], ["O", 0.4831, 0.9889, 0.7537], ["O", 0.7491, 0.9815, 0.7317], ["O", 0.0091, 0.3687, 0.8595], ["O", 0.0388, 0.0304, 0.6329], ["O", 0.7471, 0.2856, 0.6855], ["La", 0.3475, 0.4754, 0.7164], ["O", 0.2687, 0.0975, 0.7952], ["Ta", 0.6484, 0.4756, 0.7601], ["O", 0.3233, 0.645, 0.9628], ["O", 0.707, 0.6414, 0.8769], ["N", 0.0223, 0.4789, 0.7955], ["Ta", 0.1247, 0.9756, 0.9422], ["La", 0.9461, 0.2556, 0.815], ["O", 0.6539, 0.3265, 0.8885], ["La", 0.9882, 0.8394, 0.6611], ["N", 0.2113, 0.7464, 0.9134], ["Ta", 0.6753, 0.1536, 0.6546], ["O", 0.8667, 0.8869, 0.8404], ["N", 0.6102, 0.9809, 0.6805], ["O", 0.5049, 0.0283, 0.6317], ["N", 0.0072, 0.114, 0.7848], ["La", 0.5018, 0.8306, 0.9312], ["Ta", 0.8537, 0.3904, 0.8789], ["La", 0.8496, 0.8667, 0.7911], ["La", 0.2713, 0.4732, 0.8689], ["N", 0.4366, 0.7234, 0.6283], ["N", 0.5489, 0.6464, 0.6813], ["O", 0.8337, 0.1711, 0.9607], ["N", 0.2411, 0.5696, 0.7474], ["O", 0.4348, 0.5934, 0.9137], ["O", 0.2371, 0.2365, 0.7448], ["O", 0.3075, 0.8731, 0.7101], ["Ta", 0.3051, 0.4879, 0.9437], ["O", 0.9128, 0.6632, 0.6988], ["O", 0.2279, 0.3615, 0.8093], ["La", 0.6584, 0.4794, 0.6672], ["O", 0.2939, 0.1215, 0.961], ["O", 0.1648, 0.1034, 0.9126], ["O", 0.647, 0.3085, 0.6344], ["La", 0.7216, 0.6928, 0.9275], ["O", 0.1775, 0.3905, 0.913], ["La", 0.9997, 0.0881, 0.7215], ["Ta", 0.029, 0.6563, 0.9348], ["O", 0.4831, 0.4931, 0.7581], ["O", 0.7567, 0.6783, 0.7482], ["O", 0.4715, 0.585, 0.8401], ["O", 0.4706, 0.996, 0.8224], ["Ta", 0.8755, 0.5386, 0.8042], ["N", 0.8593, 0.5151, 0.7559], ["O", 0.0159, 0.8987, 0.7466], ["Ta", 0.3995, 0.5718, 0.6509], ["O", 0.8681, 0.6589, 0.9597], ["N", 0.6693, 0.484, 0.7994], ["O", 0.1593, 0.3238, 0.9636], ["N", 0.2142, 0.3972, 0.6355], ["O", 0.4379, 0.8167, 0.8766], ["La", 0.5843, 0.437, 0.85], ["O", 0.0133, 0.5348, 0.6341], ["O", 0.4905, 0.4689, 0.6325], ["N", 0.6218, 0.8435, 0.8028], ["La", 0.3473, 0.8355, 0.6619], ["N", 0.9703, 0.7317, 0.8086], ["Ta", 0.1997, 0.2133, 0.7844], ["O", 0.7131, 0.8817, 0.9067], ["La", 0.7145, 0.1806, 0.7334], ["O", 0.1593, 0.0355, 0.692], ["O", 0.271, 0.5904, 0.6776], ["O", 0.1196, 0.7158, 0.749], ["La", 0.3489, 0.1183, 0.7229], ["O", 0.8386, 0.9014, 0.6882], ["La", 0.2265, 0.8794, 0.806], ["Ta", 0.3384, 0.78, 0.7409], ["O", 0.5134, 0.9943, 0.9621], ["O", 0.4864, 0.7601, 0.7268], ["La", 0.239, 0.2113, 0.6567], ["O", 0.7286, 0.1476, 0.7873], ["N", 0.8355, 0.1847, 0.6363], ["O", 0.1383, 0.2843, 0.6917], ["O", 0.5744, 0.2938, 0.7439], ["La", 0.4121, 0.2619, 0.917], ["La", 0.6617, 0.192, 0.9346], ["La", 0.4193, 0.6049, 0.793], ["O", 0.9976, 0.82, 0.9169], ["La", 0.9435, 0.7471, 0.8631], ["O", 0.9611, 0.3208, 0.7378], ["La", 0.0315, 0.399, 0.6657], ["Ta", 0.5606, 0.9709, 0.7923], ["N", 0.9273, 0.5464, 0.9026], ["O", 0.1885, 0.8622, 0.6344], ["O", 0.3781, 0.3423, 0.8766], ["O", 0.6341, 0.3391, 0.9605], ["O", 0.8077, 0.6601, 0.6345], ["O", 0.3578, 0.7854, 0.784]]}, "definitions": "The barrier for holes is the channel's valence edge less the insulator's, and that for electrons is the insulator's conduction edge less the channel's. By our own rule, the glass's valence edge passes over one filled level for every 20 anions, which in oxides usually puts it 0.2 to 0.7 eV under the highest, and with nitrogen can put it further. Its conduction edge passes over up to as many empty levels that are spread over fewer than ten atoms.", "run_times": ["r²SCAN and HSE06 on the channel's crystal (4 atoms): 11 s on 16 vCPUs (Intel Xeon).", "melt, quench and vibrations of the glass with PET-MAD, 6 runs (95 atoms): 1,304 to 1,550 s each on 4 vCPUs (AMD EPYC, Intel Xeon).", "r²SCAN relaxation of the glass in the DFT code, 6 runs (95 atoms): 236 to 1,063 s each on 16 vCPUs (Intel Xeon).", "levels of the glass in the DFT code, once with HSE06 and twice with dielectric-dependent PBE0, 6 runs (95 atoms): 405 to 642 s each on 16 vCPUs (Intel Xeon).", "melt and quench of the insulator on the channel with PET-MAD, 10 runs (277 atoms): 941 to 5,891 s each on 16 vCPUs (AMD EPYC, Intel Xeon).", "r²SCAN relaxation of the stack in the DFT code, 10 runs (367 atoms): 528 to 1,351 s each on 16 vCPUs (Intel Xeon)."]}